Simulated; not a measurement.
{"formula": "CaYPd4", "space_group": "F-43m", "property": "plasma frequency and Fermi velocity", "method": {"name": "r²SCAN", "program": "The DFT code and BoltzTraP2 26.3.1", "known_error": "In our tests on 28 metals, its plasma frequencies missed the measured ones by 13% in the median and were mostly too high, most of all in the magnets Fe and FeSn, at 1.7 and 2.6 times the measured."}, "notes": ["BoltzTraP2 interpolated the bands from 72 irreducible k-points. The sums over the Fermi surface are at 300 K, without spin–orbit coupling. The plasma frequency is Drude's, unscreened. All electrons are taken to have one mean free path λ, which isn't calculated. Correlations that make electrons heavier are left out."], "values": {"plasma_frequency_eV": 3.84, "rms_fermi_velocity_1e5_m_per_s": 4.19, "resistivity_times_mean_free_path_1e-16_ohm_m2": 15.5}, "structure": {"cell": {"a": 7.656}, "sites": [["Ca", "4a", 0, 0, 0], ["Y", "4c", 0.25, 0.25, 0.25], ["Pd", "16e", 0.625, 0.625, 0.625]], "relaxed_in": "r²SCAN", "starting_structure": "a calculated one from the Alexandria database"}, "ground_state": {"method": "r²SCAN", "program": "dft", "energy_above_hull_meV_per_atom": 54, "magnetic_order": "none"}, "notes_on_the_results": {"notes": ["On their own k-mesh, these sums have 0.60 states per eV and atom at the Fermi level."]}, "run_times": {"this_property": ["r²SCAN single point with band energies, 3 runs (6 atoms, 432 k-points): from 12 s (bands at 35 k-points) to 46 s (bands at 320 k-points) on 4 vCPUs (AMD EPYC), summing to 75 s.", "BoltzTraP2, band interpolation and Boltzmann transport, 2 runs (6 atoms, 8 bands): 10 s (35 irreducible k-points) and 10 s (72 irreducible k-points) on 4 vCPUs (Intel Xeon).", "Together these used 6.3 vCPU-minutes."]}}